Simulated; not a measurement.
{"formula": "AgInTe0.2Se1.8", "space_group": "I-42d", "property": "random alloy", "of": {"alloy": "AgIn(Te1-xSex)2", "x": 0.9}, "method": {"name": "r²SCAN+rVV10 on a special quasirandom cell of 80 atoms, at 0 K and without the entropy of mixing; the gap is HSE06's without spin–orbit coupling, self-consistent on one k-point, plus what a dense mesh adds in the end members, and with degenerate band edges averaged", "program": "The DFT code, and icet 4.0 for the arrangement", "known_error": "In our tests on 14 alloys of tetrahedral semiconductors, the gap (with spin–orbit coupling, where that was calculated) was on average 0.2 eV narrower than the measured one (mostly at low temperature); and six alloys' interaction parameters lay on average 0.03 eV from those fitted to phase diagrams, usually above."}, "notes": ["The cell holds only 4 Te atoms, so it is a rough stand-in for a random alloy, above all for the bowing.", "The distances are means over each shared site's 4 nearest atoms.", "The formation energy is relative to fcc Ag, fcc In, trigonal Se and trigonal Te."], "values": {"band_gap_eV": 0.9, "band_gap_with_spin_orbit_eV": null, "gap_type": "direct", "valence_top_at": "Γ", "conduction_bottom_at": "Γ", "bowing_at_this_x_eV": 0.4, "end_members_gaps_in_this_structure_eV": {"AgInTe2": 0.99, "AgInSe2": 0.93}, "mixing_energy_meV_per_atom": 3.2, "interaction_parameter_eV_per_shared_site": 0.07, "formation_energy_eV_per_atom": -0.478, "density_g_per_cm3": 5.76, "volume_Å3_per_atom": 28.12, "volume_above_vegards_law_percent": -0.1, "mean_nearest_neighbour_distances_Å": {"Ag–Te": 2.76, "Ag–Se": 2.64, "In–Te": 2.77, "In–Se": 2.6}}, "structure": {"cell": {"a": 6.151, "c": 11.891}, "sites": [["Ag", "4a", 0, 0, 0], ["In", "4b", 0, 0, 0.5], [{"Te": 0.1, "Se": 0.9}, "8d", 0.2543, 0.25, 0.125]], "relaxed_in": "r²SCAN+rVV10", "starting_structure": "one between the relaxed AgInTe2 and AgInSe2, both begun in the structure of AgInTe2, which is a measured one from the Crystallography Open Database"}, "ground_state": {"method": "r²SCAN+rVV10", "program": "dft", "energy_above_hull_meV_per_atom": 3}, "notes_on_the_results": {"notes": ["The gap with spin–orbit coupling has no value, since the coupling may have inverted r²SCAN+rVV10's bands, whose gap is 0.36 eV without it. Taken as it stands, the coupling's change of −0.05 eV would give 0.85 eV.", "The structure is the supercell's average, in AgInTe2's symmetry, and the atoms lie up to 0.32 Å from its sites. A learned potential took the relaxation's first steps, and DFT finished it."]}, "run_times": {"this_property": ["r²SCAN+rVV10 single point, 4 runs (8 atoms): from 6 s (32 k-points, spin-polarised) to 13 s (128 k-points) on 4 vCPUs, summing to 37 s.", "r²SCAN+rVV10 relaxation (8 atoms, 75 k-points, 4 steps): 10 s on 4 vCPUs (AMD EPYC 9R45).", "r²SCAN+rVV10 single point with band energies, 2 runs (8 atoms, 5×5×5 k-mesh): 11 s (bands at 3 k-points) and 65 s (bands at 61 k-points) on 4 vCPUs.", "r²SCAN+rVV10+SOC single point with band energies, 2 runs (8 atoms, 75 k-points): 10 s (bands at 9 k-points) and 49 s (with a search for the band edges over many further k-points) on 16 vCPUs.", "The learned potential PET-MAD, first guess at the structure, which DFT may not use (8 atoms): 13 s on 4 vCPUs (AMD EPYC).", "r²SCAN+rVV10 single point, 7 runs (8 atoms): from 7 s (75 k-points, light settings) to 24 s (80 k-points) on 4 vCPUs, summing to 1.8 min.", "r²SCAN+rVV10 relaxation (8 atoms, 75 k-points, 5 steps): 14 s on 4 vCPUs (Intel Xeon).", "r²SCAN+rVV10 relaxation (80 atoms, 2×2×2 k-mesh, 5 steps): 70 s on 16 vCPUs (AMD EPYC).", "r²SCAN+rVV10 single point with band energies, 5 runs (8 atoms): from 8 s (10 k-points, bands at 1 k-point) to 30 s (5×5×5 k-mesh, bands at 70 k-points) on 4 vCPUs, summing to 68 s.", "r²SCAN+rVV10 single point with band energies (80 atoms, 1 k-point, bands at 1 k-point): 34 s on 16 vCPUs (Intel Xeon).", "The learned potential PET-MAD, relaxations of the shaken end members, with the choice of their supercell (80 atoms): 50 s on 4 vCPUs (AMD EPYC).", "HSE06 single point with band energies, 4 runs (8 atoms, bands at 1 k-point): from 16 s (10 k-points) to 36 s (75 k-points) on 16 vCPUs, summing to 89 s.", "icet and the learned potential PET-MAD, search for a special quasirandom structure, and its relaxation to start DFT from (80 atoms): 32 s on 4 vCPUs (AMD EPYC).", "r²SCAN+rVV10+SOC single point with band energies, 2 runs (8 atoms, 10 k-points, bands at 1 k-point): 20 to 27 s each on 4 vCPUs.", "r²SCAN+rVV10+SOC single point with band energies (80 atoms, 1 k-point, bands at 1 k-point): 2.7 min on 16 vCPUs (Intel Xeon).", "HSE06 single point with unfolded bands (80 atoms, 1 k-point, bands at 1 k-point): 19 min on 32 vCPUs (Intel Xeon).", "Together these used 13 vCPU-hours.", "Of these, the runs added for a random alloy's supercell (methods run: r²SCAN+rVV10, a learned potential, HSE06, r²SCAN+rVV10+SOC) used 12 vCPU-hours.", "A calculation may also rest on runs that weren't added for it.", "Its runs, timed or not, include those on its pure end members."]}}